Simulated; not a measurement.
{"material": "amorphous Si₀.₆Lu₀.₄O₁.₈ on 4H-SiC", "family": "amorphous insulators on GaN and silicon carbide", "design": {"channel": "4H-SiC", "host": "Si", "guest": "Lu", "share": 0.4, "nitrogen": 0}, "what": "one periodic stack of amorphous Si₀.₆Lu₀.₄O₁.₈ and 4H-SiC(0001), with two interfaces", "formula": "Lu14C120H24O75Si141", "method": "Quenched from the melt with the learned potential PET-MAD, and partly relaxed in r²SCAN with the channel's inner planes held. The barriers use this stack's line-up, HSE06 edges for the channel, and dielectric-dependent PBE0 edges for the vibrating glass. The channel is two mirrored halves, whose backs are capped with hydrogen and face each other across a gap.", "check_against_measurements": {"summary": "Barriers for holes were compared with 18 photoemission values from three groups, mostly of simple oxides on GaN. A change of insulator within one group's values was 0.63 eV off, against 1.03 eV for predicting no change, but among the metal oxides alone it was hardly better than predicting no change. Barriers for electrons failed the same check (1.6 eV off, no better than no change), and oxynitrides, the interface's own dipole and the other properties are unchecked.", "properties": {"barrier for holes": {"bar": "missed, with an error in a change of 0.63 eV, where 0.5 was allowed and predicting no change gives 1.03", "least_change_taken_as_resolved": "0.65 eV"}}, "failed": {"barrier for electrons": "an error in a change of 1.63 eV, against a bar of 0.50 and 1.60 for predicting no change"}}, "caveats": ["The hybrid's gaps of these glasses can miss those of real films by about 2 eV either way. Silica's is 9.9 eV against a measured 8.9 (Afanas'ev and Stesmans, 2000), and MgO's barriers on GaN are 2.3 eV for holes and 0.1 for electrons, against a measured 1.2 and 2.8 (Supardan and colleagues, 2019)."], "caution": "Some of these results are doubtful; see the notes after them.", "against_photoemission": "This very pair wasn't compared. In the check's SiO₂ on 4H-SiC, the insulator's conduction edge over the channel's valence edge is 0.13 eV above one group's measured value, and the barrier for holes is 0.88 eV above one group's measured value. This design may miss by another amount.", "quench_ps": 13.8, "barriers_ev": {"electrons": 1.358, "holes": 3.037}, "r2scan_gap_at_one_k_point_ev": 3.1, "largest_force_left_ev_angstrom": 0.05, "structure_from_learned_potential": {"lattice_angstrom": [[9.228, 5.328, 0.0], [-9.228, 5.328, 0.0], [0.0, 0.0, 44.511]], "sites_fractional": [["Si", 0.0003, 0.502, 0.6171], ["Si", 0.1666, 0.8379, 0.6162], ["Si", 0.002, 0.0012, 0.6168], ["Si", 0.1659, 0.3338, 0.6135], ["Si", 0.3336, 0.6665, 0.6156], ["Si", 0.3363, 0.1732, 0.6146], ["Si", 0.5005, 0.5011, 0.6138], ["Si", 0.6658, 0.8331, 0.6177], ["Si", 0.4984, 0.0014, 0.6167], ["Si", 0.6634, 0.3345, 0.6148], ["Si", 0.829, 0.6632, 0.6151], ["Si", 0.8317, 0.1686, 0.6186], ["C", 0.1683, 0.67, 0.603], ["C", 0.3335, 0.0025, 0.6017], ["C", 0.165, 0.1668, 0.6013], ["C", 0.3325, 0.5012, 0.6005], ["C", 0.4996, 0.8343, 0.6028], ["C", 0.5008, 0.337, 0.5998], ["C", 0.6657, 0.6688, 0.6012], ["C", 0.8341, 0.002, 0.6039], ["C", 0.6661, 0.1666, 0.6025], ["C", 0.8336, 0.4997, 0.6012], ["C", 0.9982, 0.8336, 0.6022], ["C", 0.9981, 0.3333, 0.6025], ["Si", 0.167, 0.6674, 0.5596], ["Si", 0.3335, 0.0002, 0.5593], ["Si", 0.1659, 0.1662, 0.5588], ["Si", 0.3332, 0.5004, 0.5584], ["Si", 0.4998, 0.8334, 0.5596], ["Si", 0.5004, 0.3341, 0.5583], ["Si", 0.6666, 0.6672, 0.559], ["Si", 0.8335, 0.0005, 0.5601], ["Si", 0.6668, 0.1664, 0.5596], ["Si", 0.8334, 0.4998, 0.5592], ["Si", 0.9997, 0.8336, 0.5594], ["Si", 0.9987, 0.3329, 0.5595], ["C", 0.1667, 0.5, 0.5451], ["C", 0.3333, 0.8333, 0.5451], ["C", 0.1667, 1.0, 0.5451], ["C", 0.3333, 0.3333, 0.5451], ["C", 0.5, 0.6667, 0.5451], ["C", 0.5, 0.1667, 0.5451], ["C", 0.6667, 0.5, 0.5451], ["C", 0.8333, 0.8333, 0.5451], ["C", 0.6667, 1.0, 0.5451], ["C", 0.8333, 0.3333, 0.5451], ["C", 0.0, 0.6667, 0.5451], ["C", 0.0, 0.1667, 0.5451], ["Si", 0.1667, 0.5, 0.5025], ["Si", 0.3333, 0.8333, 0.5025], ["Si", 0.1667, 1.0, 0.5025], ["Si", 0.3333, 0.3333, 0.5025], ["Si", 0.5, 0.6667, 0.5025], ["Si", 0.5, 0.1667, 0.5025], ["Si", 0.6667, 0.5, 0.5025], ["Si", 0.8333, 0.8333, 0.5025], ["Si", 0.6667, 1.0, 0.5025], ["Si", 0.8333, 0.3333, 0.5025], ["Si", 0.0, 0.6667, 0.5025], ["Si", 0.0, 0.1667, 0.5025], ["C", 0.1667, 0.6667, 0.4884], ["C", 0.3333, 0.0, 0.4884], ["C", 0.1667, 0.1667, 0.4884], ["C", 0.3333, 0.5, 0.4884], ["C", 0.5, 0.8333, 0.4884], ["C", 0.5, 0.3333, 0.4884], ["C", 0.6667, 0.6667, 0.4884], ["C", 0.8333, 0.0, 0.4884], ["C", 0.6667, 0.1667, 0.4884], ["C", 0.8333, 0.5, 0.4884], ["C", 0.0, 0.8333, 0.4884], ["C", 0.0, 0.3333, 0.4884], ["Si", 0.1667, 0.6667, 0.446], ["Si", 0.3333, 0.0, 0.446], ["Si", 0.1667, 0.1667, 0.446], ["Si", 0.3333, 0.5, 0.446], ["Si", 0.5, 0.8333, 0.446], ["Si", 0.5, 0.3333, 0.446], ["Si", 0.6667, 0.6667, 0.446], ["Si", 0.8333, 0.0, 0.446], ["Si", 0.6667, 0.1667, 0.446], ["Si", 0.8333, 0.5, 0.446], ["Si", 0.0, 0.8333, 0.446], ["Si", 0.0, 0.3333, 0.446], ["C", 1.0, 0.5, 0.432], ["C", 0.1667, 0.8333, 0.432], ["C", 0.0, 0.0, 0.432], ["C", 0.1667, 0.3333, 0.432], ["C", 0.3333, 0.6667, 0.432], ["C", 0.3333, 0.1667, 0.432], ["C", 0.5, 0.5, 0.432], ["C", 0.6667, 0.8333, 0.432], ["C", 0.5, 1.0, 0.432], ["C", 0.6667, 0.3333, 0.432], ["C", 0.8333, 0.6667, 0.432], ["C", 0.8333, 0.1667, 0.432], ["Si", 1.0, 0.5, 0.3894], ["Si", 0.1667, 0.8333, 0.3894], ["Si", 0.0, 0.0, 0.3894], ["Si", 0.1667, 0.3333, 0.3894], ["Si", 0.3333, 0.6667, 0.3894], ["Si", 0.3333, 0.1667, 0.3894], ["Si", 0.5, 0.5, 0.3894], ["Si", 0.6667, 0.8333, 0.3894], ["Si", 0.5, 1.0, 0.3894], ["Si", 0.6667, 0.3333, 0.3894], ["Si", 0.8333, 0.6667, 0.3894], ["Si", 0.8333, 0.1667, 0.3894], ["C", 0.1667, 0.6667, 0.3752], ["C", 0.3333, 0.0, 0.3752], ["C", 0.1667, 0.1667, 0.3752], ["C", 0.3333, 0.5, 0.3752], ["C", 0.5, 0.8333, 0.3752], ["C", 0.5, 0.3333, 0.3752], ["C", 0.6667, 0.6667, 0.3752], ["C", 0.8333, 0.0, 0.3752], ["C", 0.6667, 0.1667, 0.3752], ["C", 0.8333, 0.5, 0.3752], ["C", 0.0, 0.8333, 0.3752], ["C", 0.0, 0.3333, 0.3752], ["H", 0.1667, 0.6667, 0.3512], ["H", 0.3333, 0.0, 0.3512], ["H", 0.1667, 0.1667, 0.3512], ["H", 0.3333, 0.5, 0.3512], ["H", 0.5, 0.8333, 0.3512], ["H", 0.5, 0.3333, 0.3512], ["H", 0.6667, 0.6667, 0.3512], ["H", 0.8333, 0.0, 0.3512], ["H", 0.6667, 0.1667, 0.3512], ["H", 0.8333, 0.5, 0.3512], ["H", 0.0, 0.8333, 0.3512], ["H", 0.0, 0.3333, 0.3512], ["Si", 0.006, 0.499, 0.0006], ["Si", 0.1692, 0.8328, 0.0], ["Si", 0.9994, 0.9918, 0.9964], ["Si", 0.1641, 0.3353, 0.9997], ["Si", 0.3402, 0.6687, 0.0002], ["Si", 0.3392, 0.1726, 0.9997], ["Si", 0.5034, 0.5035, 0.0009], ["Si", 0.6693, 0.8323, 0.0012], ["Si", 0.5013, 0.9995, 0.0022], ["Si", 0.6747, 0.3423, 1.0], ["Si", 0.8375, 0.6658, 0.9987], ["Si", 0.8252, 0.1647, 0.9998], ["C", 0.1724, 0.667, 0.0137], ["C", 0.3351, 0.0025, 0.0141], ["C", 0.1656, 0.165, 0.0113], ["C", 0.3346, 0.4996, 0.0142], ["C", 0.5035, 0.8343, 0.0153], ["C", 0.5045, 0.338, 0.0139], ["C", 0.6706, 0.6668, 0.0144], ["C", 0.8367, 0.0009, 0.0121], ["C", 0.6648, 0.1696, 0.0148], ["C", 0.8409, 0.5034, 0.0146], ["C", 0.0018, 0.8327, 0.0136], ["C", 0.9962, 0.3289, 0.0143], ["Si", 0.1677, 0.6668, 0.0564], ["Si", 0.3334, 0.0006, 0.0566], ["Si", 0.1657, 0.1656, 0.0555], ["Si", 0.3335, 0.4999, 0.0567], ["Si", 0.5003, 0.8332, 0.0572], ["Si", 0.5008, 0.3343, 0.0566], ["Si", 0.6675, 0.6664, 0.0567], ["Si", 0.8347, 0.0004, 0.0559], ["Si", 0.6665, 0.1677, 0.0569], ["Si", 0.8348, 0.5009, 0.0566], ["Si", 0.0, 0.8334, 0.0561], ["Si", 0.9988, 0.3323, 0.0566], ["C", 0.1667, 0.5, 0.0706], ["C", 0.3333, 0.8333, 0.0706], ["C", 0.1667, 1.0, 0.0706], ["C", 0.3333, 0.3333, 0.0706], ["C", 0.5, 0.6667, 0.0706], ["C", 0.5, 0.1667, 0.0706], ["C", 0.6667, 0.5, 0.0706], ["C", 0.8333, 0.8333, 0.0706], ["C", 0.6667, 1.0, 0.0706], ["C", 0.8333, 0.3333, 0.0706], ["C", 0.0, 0.6667, 0.0706], ["C", 0.0, 0.1667, 0.0706], ["Si", 0.1667, 0.5, 0.1131], ["Si", 0.3333, 0.8333, 0.1131], ["Si", 0.1667, 1.0, 0.1131], ["Si", 0.3333, 0.3333, 0.1131], ["Si", 0.5, 0.6667, 0.1131], ["Si", 0.5, 0.1667, 0.1131], ["Si", 0.6667, 0.5, 0.1131], ["Si", 0.8333, 0.8333, 0.1131], ["Si", 0.6667, 1.0, 0.1131], ["Si", 0.8333, 0.3333, 0.1131], ["Si", 0.0, 0.6667, 0.1131], ["Si", 0.0, 0.1667, 0.1131], ["C", 0.1667, 0.6667, 0.1273], ["C", 0.3333, 0.0, 0.1273], ["C", 0.1667, 0.1667, 0.1273], ["C", 0.3333, 0.5, 0.1273], ["C", 0.5, 0.8333, 0.1273], ["C", 0.5, 0.3333, 0.1273], ["C", 0.6667, 0.6667, 0.1273], ["C", 0.8333, 0.0, 0.1273], ["C", 0.6667, 0.1667, 0.1273], ["C", 0.8333, 0.5, 0.1273], ["C", 0.0, 0.8333, 0.1273], ["C", 0.0, 0.3333, 0.1273], ["Si", 0.1667, 0.6667, 0.1697], ["Si", 0.3333, 0.0, 0.1697], ["Si", 0.1667, 0.1667, 0.1697], ["Si", 0.3333, 0.5, 0.1697], ["Si", 0.5, 0.8333, 0.1697], ["Si", 0.5, 0.3333, 0.1697], ["Si", 0.6667, 0.6667, 0.1697], ["Si", 0.8333, 0.0, 0.1697], ["Si", 0.6667, 0.1667, 0.1697], ["Si", 0.8333, 0.5, 0.1697], ["Si", 0.0, 0.8333, 0.1697], ["Si", 0.0, 0.3333, 0.1697], ["C", 1.0, 0.5, 0.1837], ["C", 0.1667, 0.8333, 0.1837], ["C", 0.0, 0.0, 0.1837], ["C", 0.1667, 0.3333, 0.1837], ["C", 0.3333, 0.6667, 0.1837], ["C", 0.3333, 0.1667, 0.1837], ["C", 0.5, 0.5, 0.1837], ["C", 0.6667, 0.8333, 0.1837], ["C", 0.5, 1.0, 0.1837], ["C", 0.6667, 0.3333, 0.1837], ["C", 0.8333, 0.6667, 0.1837], ["C", 0.8333, 0.1667, 0.1837], ["Si", 1.0, 0.5, 0.2263], ["Si", 0.1667, 0.8333, 0.2263], ["Si", 0.0, 0.0, 0.2263], ["Si", 0.1667, 0.3333, 0.2263], ["Si", 0.3333, 0.6667, 0.2263], ["Si", 0.3333, 0.1667, 0.2263], ["Si", 0.5, 0.5, 0.2263], ["Si", 0.6667, 0.8333, 0.2263], ["Si", 0.5, 1.0, 0.2263], ["Si", 0.6667, 0.3333, 0.2263], ["Si", 0.8333, 0.6667, 0.2263], ["Si", 0.8333, 0.1667, 0.2263], ["C", 0.1667, 0.6667, 0.2404], ["C", 0.3333, 0.0, 0.2404], ["C", 0.1667, 0.1667, 0.2404], ["C", 0.3333, 0.5, 0.2404], ["C", 0.5, 0.8333, 0.2404], ["C", 0.5, 0.3333, 0.2404], ["C", 0.6667, 0.6667, 0.2404], ["C", 0.8333, 0.0, 0.2404], ["C", 0.6667, 0.1667, 0.2404], ["C", 0.8333, 0.5, 0.2404], ["C", 0.0, 0.8333, 0.2404], ["C", 0.0, 0.3333, 0.2404], ["H", 0.1667, 0.6667, 0.2645], ["H", 0.3333, 0.0, 0.2645], ["H", 0.1667, 0.1667, 0.2645], ["H", 0.3333, 0.5, 0.2645], ["H", 0.5, 0.8333, 0.2645], ["H", 0.5, 0.3333, 0.2645], ["H", 0.6667, 0.6667, 0.2645], ["H", 0.8333, 0.0, 0.2645], ["H", 0.6667, 0.1667, 0.2645], ["H", 0.8333, 0.5, 0.2645], ["H", 0.0, 0.8333, 0.2645], ["H", 0.0, 0.3333, 0.2645], ["Lu", 0.1067, 0.0462, 0.8308], ["O", 0.8111, 0.648, 0.6513], ["O", 0.6731, 0.0114, 0.9146], ["O", 0.1633, 0.8523, 0.6531], ["O", 0.5532, 0.1634, 0.9247], ["Lu", 0.4693, 0.1599, 0.6825], ["Si", 0.1861, 0.204, 0.8982], ["O", 0.1792, 0.8372, 0.964], ["O", 0.0131, 0.7679, 0.9114], ["O", 0.3353, 0.6276, 0.7416], ["O", 0.7586, 0.2453, 0.8599], ["O", 0.0094, 0.4776, 0.8159], ["Si", 0.1364, 0.8125, 0.8815], ["O", 0.7443, 0.01, 0.8529], ["O", 0.388, 0.9522, 0.7146], ["O", 0.6765, 0.4394, 0.8437], ["Si", 0.5742, 0.4386, 0.8166], ["O", 0.2089, 0.4937, 0.8524], ["O", 0.4763, 0.6904, 0.8531], ["O", 0.8874, 0.8169, 0.7673], ["O", 0.7081, 0.5365, 0.7092], ["O", 0.3071, 0.4363, 0.6996], ["O", 0.6489, 0.3334, 0.651], ["O", 0.3739, 0.675, 0.9634], ["O", 0.5524, 0.076, 0.8251], ["Si", 0.0951, 0.9206, 0.6765], ["O", 0.5345, 0.6832, 0.7051], ["O", 0.869, 0.9155, 0.9027], ["O", 0.1569, 0.3572, 0.964], ["O", 0.7037, 0.0045, 0.7041], ["O", 0.9535, 0.2494, 0.71], ["Lu", 0.5266, 0.3516, 0.9313], ["Si", 0.0784, 0.5371, 0.8481], ["Si", 0.7976, 0.1694, 0.6926], ["O", 0.8374, 0.4434, 0.767], ["Lu", 0.6275, 0.4056, 0.7474], ["O", 0.1353, 0.3842, 0.7672], ["Si", 0.7635, 0.3984, 0.8683], ["O", 0.2919, 0.8713, 0.8987], ["O", 0.0803, 0.8845, 0.8591], ["Lu", 0.3261, 0.004, 0.9372], ["O", 0.4935, 0.9992, 0.6538], ["Lu", 0.4974, 0.8571, 0.6893], ["O", 0.2132, 0.0586, 0.6952], ["O", 0.3578, 0.1893, 0.9631], ["Lu", 0.8712, 0.1454, 0.8934], ["O", 0.6568, 0.8136, 0.9644], ["O", 0.8187, 0.8072, 0.828], ["Lu", 0.1156, 0.1961, 0.6939], ["Lu", 0.8231, 0.4779, 0.6791], ["Lu", 0.3431, 0.6928, 0.8923], ["O", 0.5042, 0.9909, 0.9647], ["Si", 0.0756, 0.3913, 0.9356], ["O", 0.9697, 0.8083, 0.6976], ["Si", 0.3644, 0.5559, 0.8321], ["O", 0.0021, 0.0598, 0.7324], ["O", 0.5245, 0.6856, 0.9132], ["O", 0.6907, 0.3677, 0.9638], ["O", 0.9405, 0.5001, 0.8701], ["Lu", 0.7486, 0.7356, 0.6882], ["O", 0.187, 0.3498, 0.6513], ["Si", 0.0347, 0.9741, 0.7585], ["O", 0.9994, 0.5047, 0.653], ["Si", 0.9893, 0.9114, 0.9242], ["O", 0.5351, 0.2957, 0.7964], ["Si", 0.8327, 0.7256, 0.7989], ["O", 0.9123, 0.3345, 0.9201], ["O", 0.1536, 0.0443, 0.9136], ["O", 0.1023, 0.1719, 0.8661], ["O", 0.8161, 0.1664, 0.8023], ["O", 0.6594, 0.8266, 0.6539], ["Si", 0.7193, 0.1221, 0.8316], ["O", 0.3108, 0.0884, 0.8218], ["O", 0.835, 0.173, 0.6557], ["O", 0.1816, 0.5352, 0.9163], ["O", 0.9515, 0.6754, 0.8045], ["O", 0.9861, 0.9617, 0.9591], ["O", 0.1733, 0.7037, 0.8599], ["O", 0.0423, 0.0751, 0.7871], ["Si", 0.3365, 0.4924, 0.6644], ["O", 0.7138, 0.434, 0.9001], ["Si", 0.3521, 0.0344, 0.7415], ["O", 0.0204, 0.0048, 0.6548], ["Si", 0.6425, 0.0932, 0.9411], ["O", 0.3377, 0.6428, 0.6541], ["O", 0.5087, 0.5234, 0.9624], ["Si", 0.5174, 0.6767, 0.9491], ["O", 0.7859, 0.1533, 0.9637], ["O", 0.1828, 0.9693, 0.7531], ["O", 0.7142, 0.2592, 0.7002], ["O", 0.0194, 0.4926, 0.9639], ["Lu", 0.7048, 0.8085, 0.8675], ["Si", 0.9714, 0.5521, 0.7869], ["O", 0.4443, 0.205, 0.7304], ["Si", 0.4509, 0.1155, 0.8046], ["O", 0.1277, 0.631, 0.7699], ["Lu", 0.8916, 0.5349, 0.9333], ["O", 0.3309, 0.6031, 0.8004], ["O", 0.0824, 0.2495, 0.9165], ["O", 0.6748, 0.574, 0.794], ["O", 0.3564, 0.3042, 0.9007], ["O", 0.4326, 0.0342, 0.773], ["O", 0.3454, 0.192, 0.6501], ["Lu", 0.946, 0.1969, 0.7631], ["O", 0.4347, 0.4498, 0.8281], ["Si", 0.4224, 0.554, 0.7267], ["Si", 0.2283, 0.556, 0.7702], ["O", 0.4821, 0.5016, 0.6511], ["O", 0.84, 0.6603, 0.9624], ["O", 0.4715, 0.4746, 0.7491]]}, "structure_after_r2scan": {"lattice_angstrom": [[9.228, 5.328, 0.0], [-9.228, 5.328, 0.0], [0.0, 0.0, 44.511]], "sites_fractional": [["Si", 0.9984, 0.5001, 0.6169], ["Si", 0.165, 0.8355, 0.616], ["Si", 0.9999, 0.9982, 0.6166], ["Si", 0.1641, 0.3319, 0.6133], ["Si", 0.3318, 0.6647, 0.6155], ["Si", 0.3347, 0.1716, 0.6148], ["Si", 0.4994, 0.4995, 0.6138], ["Si", 0.664, 0.8311, 0.6176], ["Si", 0.4971, 0.9998, 0.6165], ["Si", 0.6624, 0.333, 0.6149], ["Si", 0.8273, 0.661, 0.6149], ["Si", 0.831, 0.1668, 0.6182], ["C", 0.1668, 0.6682, 0.6029], ["C", 0.3321, 0.001, 0.6018], ["C", 0.1635, 0.1649, 0.6015], ["C", 0.3312, 0.4996, 0.6005], ["C", 0.498, 0.8326, 0.6028], ["C", 0.4995, 0.3354, 0.5999], ["C", 0.6644, 0.6672, 0.6012], ["C", 0.8326, 1.0, 0.6039], ["C", 0.6653, 0.1652, 0.6025], ["C", 0.8322, 0.498, 0.6011], ["C", 0.9968, 0.8315, 0.6021], ["C", 0.9971, 0.3319, 0.6024], ["Si", 0.1668, 0.6671, 0.5596], ["Si", 0.3333, 0.0001, 0.5594], ["Si", 0.1656, 0.1658, 0.559], ["Si", 0.3331, 0.5002, 0.5585], ["Si", 0.4995, 0.8331, 0.5597], ["Si", 0.5003, 0.3339, 0.5584], ["Si", 0.6663, 0.6668, 0.5591], ["Si", 0.8333, 0.0, 0.5602], ["Si", 0.6667, 0.1662, 0.5597], ["Si", 0.8331, 0.4994, 0.5591], ["Si", 0.9993, 0.8331, 0.5594], ["Si", 0.9986, 0.3326, 0.5595], ["C", 0.1667, 0.5, 0.5451], ["C", 0.3333, 0.8333, 0.5451], ["C", 0.1667, 1.0, 0.5451], ["C", 0.3333, 0.3333, 0.5451], ["C", 0.5, 0.6667, 0.5451], ["C", 0.5, 0.1667, 0.5451], ["C", 0.6667, 0.5, 0.5451], ["C", 0.8333, 0.8333, 0.5451], ["C", 0.6667, 1.0, 0.5451], ["C", 0.8333, 0.3333, 0.5451], ["C", 0.0, 0.6667, 0.5451], ["C", 0.0, 0.1667, 0.5451], ["Si", 0.1667, 0.5, 0.5025], ["Si", 0.3333, 0.8333, 0.5025], ["Si", 0.1667, 1.0, 0.5025], ["Si", 0.3333, 0.3333, 0.5025], ["Si", 0.5, 0.6667, 0.5025], ["Si", 0.5, 0.1667, 0.5025], ["Si", 0.6667, 0.5, 0.5025], ["Si", 0.8333, 0.8333, 0.5025], ["Si", 0.6667, 1.0, 0.5025], ["Si", 0.8333, 0.3333, 0.5025], ["Si", 0.0, 0.6667, 0.5025], ["Si", 0.0, 0.1667, 0.5025], ["C", 0.1667, 0.6667, 0.4884], ["C", 0.3333, 0.0, 0.4884], ["C", 0.1667, 0.1667, 0.4884], ["C", 0.3333, 0.5, 0.4884], ["C", 0.5, 0.8333, 0.4884], ["C", 0.5, 0.3333, 0.4884], ["C", 0.6667, 0.6667, 0.4884], ["C", 0.8333, 0.0, 0.4884], ["C", 0.6667, 0.1667, 0.4884], ["C", 0.8333, 0.5, 0.4884], ["C", 0.0, 0.8333, 0.4884], ["C", 0.0, 0.3333, 0.4884], ["Si", 0.1667, 0.6667, 0.446], ["Si", 0.3333, 0.0, 0.446], ["Si", 0.1667, 0.1667, 0.446], ["Si", 0.3333, 0.5, 0.446], ["Si", 0.5, 0.8333, 0.446], ["Si", 0.5, 0.3333, 0.446], ["Si", 0.6667, 0.6667, 0.446], ["Si", 0.8333, 0.0, 0.446], ["Si", 0.6667, 0.1667, 0.446], ["Si", 0.8333, 0.5, 0.446], ["Si", 0.0, 0.8333, 0.446], ["Si", 0.0, 0.3333, 0.446], ["C", 1.0, 0.5, 0.432], ["C", 0.1667, 0.8333, 0.432], ["C", 0.0, 0.0, 0.432], ["C", 0.1667, 0.3333, 0.432], ["C", 0.3333, 0.6667, 0.432], ["C", 0.3333, 0.1667, 0.432], ["C", 0.5, 0.5, 0.432], ["C", 0.6667, 0.8333, 0.432], ["C", 0.5, 1.0, 0.432], ["C", 0.6667, 0.3333, 0.432], ["C", 0.8333, 0.6667, 0.432], ["C", 0.8333, 0.1667, 0.432], ["Si", 1.0, 0.5, 0.3894], ["Si", 0.1667, 0.8333, 0.3894], ["Si", 0.0, 0.0, 0.3894], ["Si", 0.1667, 0.3333, 0.3894], ["Si", 0.3333, 0.6667, 0.3894], ["Si", 0.3333, 0.1667, 0.3894], ["Si", 0.5, 0.5, 0.3894], ["Si", 0.6667, 0.8333, 0.3894], ["Si", 0.5, 1.0, 0.3894], ["Si", 0.6667, 0.3333, 0.3894], ["Si", 0.8333, 0.6667, 0.3894], ["Si", 0.8333, 0.1667, 0.3894], ["C", 0.1667, 0.6667, 0.3752], ["C", 0.3333, 0.0, 0.3752], ["C", 0.1667, 0.1667, 0.3752], ["C", 0.3333, 0.5, 0.3752], ["C", 0.5, 0.8333, 0.3752], ["C", 0.5, 0.3333, 0.3752], ["C", 0.6667, 0.6667, 0.3752], ["C", 0.8333, 0.0, 0.3752], ["C", 0.6667, 0.1667, 0.3752], ["C", 0.8333, 0.5, 0.3752], ["C", 0.0, 0.8333, 0.3752], ["C", 0.0, 0.3333, 0.3752], ["H", 0.1667, 0.6667, 0.3512], ["H", 0.3333, 0.0, 0.3512], ["H", 0.1667, 0.1667, 0.3512], ["H", 0.3333, 0.5, 0.3512], ["H", 0.5, 0.8333, 0.3512], ["H", 0.5, 0.3333, 0.3512], ["H", 0.6667, 0.6667, 0.3512], ["H", 0.8333, 0.0, 0.3512], ["H", 0.6667, 0.1667, 0.3512], ["H", 0.8333, 0.5, 0.3512], ["H", 0.0, 0.8333, 0.3512], ["H", 0.0, 0.3333, 0.3512], ["Si", 0.0051, 0.4978, 0.0005], ["Si", 0.1682, 0.8321, 1.0], ["Si", 0.9982, 0.9912, 0.9966], ["Si", 0.163, 0.3339, 0.9997], ["Si", 0.3391, 0.6676, 0.0001], ["Si", 0.3378, 0.1714, 0.9995], ["Si", 0.5022, 0.5023, 0.0009], ["Si", 0.6682, 0.8313, 0.001], ["Si", 0.5005, 0.9982, 0.0021], ["Si", 0.6733, 0.3411, 0.9999], ["Si", 0.8367, 0.6655, 0.9987], ["Si", 0.8243, 0.1636, 0.9997], ["C", 0.1714, 0.6662, 0.0136], ["C", 0.3345, 0.0016, 0.014], ["C", 0.1648, 0.1644, 0.0113], ["C", 0.3334, 0.4984, 0.0141], ["C", 0.5026, 0.8334, 0.0152], ["C", 0.5033, 0.3369, 0.0138], ["C", 0.6696, 0.666, 0.0144], ["C", 0.8355, 1.0, 0.0121], ["C", 0.664, 0.1685, 0.0147], ["C", 0.8399, 0.5023, 0.0144], ["C", 0.001, 0.8321, 0.0136], ["C", 0.9954, 0.3279, 0.0143], ["Si", 0.1676, 0.6666, 0.0563], ["Si", 0.3334, 0.0005, 0.0565], ["Si", 0.1655, 0.1654, 0.0554], ["Si", 0.3332, 0.4996, 0.0565], ["Si", 0.5002, 0.833, 0.0571], ["Si", 0.5007, 0.3341, 0.0565], ["Si", 0.6675, 0.6663, 0.0566], ["Si", 0.8344, 0.0001, 0.0558], ["Si", 0.6663, 0.1676, 0.0568], ["Si", 0.8348, 0.5006, 0.0565], ["Si", 0.9999, 0.8332, 0.056], ["Si", 0.9985, 0.3318, 0.0565], ["C", 0.1667, 0.5, 0.0706], ["C", 0.3333, 0.8333, 0.0706], ["C", 0.1667, 1.0, 0.0706], ["C", 0.3333, 0.3333, 0.0706], ["C", 0.5, 0.6667, 0.0706], ["C", 0.5, 0.1667, 0.0706], ["C", 0.6667, 0.5, 0.0706], ["C", 0.8333, 0.8333, 0.0706], ["C", 0.6667, 1.0, 0.0706], ["C", 0.8333, 0.3333, 0.0706], ["C", 0.0, 0.6667, 0.0706], ["C", 0.0, 0.1667, 0.0706], ["Si", 0.1667, 0.5, 0.1131], ["Si", 0.3333, 0.8333, 0.1131], ["Si", 0.1667, 1.0, 0.1131], ["Si", 0.3333, 0.3333, 0.1131], ["Si", 0.5, 0.6667, 0.1131], ["Si", 0.5, 0.1667, 0.1131], ["Si", 0.6667, 0.5, 0.1131], ["Si", 0.8333, 0.8333, 0.1131], ["Si", 0.6667, 1.0, 0.1131], ["Si", 0.8333, 0.3333, 0.1131], ["Si", 0.0, 0.6667, 0.1131], ["Si", 0.0, 0.1667, 0.1131], ["C", 0.1667, 0.6667, 0.1273], ["C", 0.3333, 0.0, 0.1273], ["C", 0.1667, 0.1667, 0.1273], ["C", 0.3333, 0.5, 0.1273], ["C", 0.5, 0.8333, 0.1273], ["C", 0.5, 0.3333, 0.1273], ["C", 0.6667, 0.6667, 0.1273], ["C", 0.8333, 0.0, 0.1273], ["C", 0.6667, 0.1667, 0.1273], ["C", 0.8333, 0.5, 0.1273], ["C", 0.0, 0.8333, 0.1273], ["C", 0.0, 0.3333, 0.1273], ["Si", 0.1667, 0.6667, 0.1697], ["Si", 0.3333, 0.0, 0.1697], ["Si", 0.1667, 0.1667, 0.1697], ["Si", 0.3333, 0.5, 0.1697], ["Si", 0.5, 0.8333, 0.1697], ["Si", 0.5, 0.3333, 0.1697], ["Si", 0.6667, 0.6667, 0.1697], ["Si", 0.8333, 0.0, 0.1697], ["Si", 0.6667, 0.1667, 0.1697], ["Si", 0.8333, 0.5, 0.1697], ["Si", 0.0, 0.8333, 0.1697], ["Si", 0.0, 0.3333, 0.1697], ["C", 1.0, 0.5, 0.1837], ["C", 0.1667, 0.8333, 0.1837], ["C", 0.0, 0.0, 0.1837], ["C", 0.1667, 0.3333, 0.1837], ["C", 0.3333, 0.6667, 0.1837], ["C", 0.3333, 0.1667, 0.1837], ["C", 0.5, 0.5, 0.1837], ["C", 0.6667, 0.8333, 0.1837], ["C", 0.5, 1.0, 0.1837], ["C", 0.6667, 0.3333, 0.1837], ["C", 0.8333, 0.6667, 0.1837], ["C", 0.8333, 0.1667, 0.1837], ["Si", 1.0, 0.5, 0.2263], ["Si", 0.1667, 0.8333, 0.2263], ["Si", 0.0, 0.0, 0.2263], ["Si", 0.1667, 0.3333, 0.2263], ["Si", 0.3333, 0.6667, 0.2263], ["Si", 0.3333, 0.1667, 0.2263], ["Si", 0.5, 0.5, 0.2263], ["Si", 0.6667, 0.8333, 0.2263], ["Si", 0.5, 1.0, 0.2263], ["Si", 0.6667, 0.3333, 0.2263], ["Si", 0.8333, 0.6667, 0.2263], ["Si", 0.8333, 0.1667, 0.2263], ["C", 0.1667, 0.6667, 0.2404], ["C", 0.3333, 0.0, 0.2404], ["C", 0.1667, 0.1667, 0.2404], ["C", 0.3333, 0.5, 0.2404], ["C", 0.5, 0.8333, 0.2404], ["C", 0.5, 0.3333, 0.2404], ["C", 0.6667, 0.6667, 0.2404], ["C", 0.8333, 0.0, 0.2404], ["C", 0.6667, 0.1667, 0.2404], ["C", 0.8333, 0.5, 0.2404], ["C", 0.0, 0.8333, 0.2404], ["C", 0.0, 0.3333, 0.2404], ["H", 0.1667, 0.6667, 0.2645], ["H", 0.3333, 0.0, 0.2645], ["H", 0.1667, 0.1667, 0.2645], ["H", 0.3333, 0.5, 0.2645], ["H", 0.5, 0.8333, 0.2645], ["H", 0.5, 0.3333, 0.2645], ["H", 0.6667, 0.6667, 0.2645], ["H", 0.8333, 0.0, 0.2645], ["H", 0.6667, 0.1667, 0.2645], ["H", 0.8333, 0.5, 0.2645], ["H", 0.0, 0.8333, 0.2645], ["H", 0.0, 0.3333, 0.2645], ["Lu", 0.0892, 0.0323, 0.8303], ["O", 0.8083, 0.6437, 0.6511], ["O", 0.6722, 0.01, 0.9145], ["O", 0.1603, 0.8461, 0.6529], ["O", 0.5511, 0.161, 0.9243], ["Lu", 0.471, 0.1591, 0.682], ["Si", 0.1801, 0.1964, 0.898], ["O", 0.1778, 0.8372, 0.964], ["O", 0.0093, 0.7625, 0.9117], ["O", 0.3244, 0.6195, 0.7412], ["O", 0.7573, 0.2466, 0.859], ["O", 0.0014, 0.474, 0.8163], ["Si", 0.1311, 0.8063, 0.8818], ["O", 0.7373, 0.0081, 0.8524], ["O", 0.3892, 0.9502, 0.7145], ["O", 0.6753, 0.4419, 0.8435], ["Si", 0.5691, 0.4372, 0.8168], ["O", 0.2039, 0.489, 0.8522], ["O", 0.4728, 0.6882, 0.8527], ["O", 0.8833, 0.8106, 0.7662], ["O", 0.6995, 0.53, 0.7089], ["O", 0.3077, 0.4352, 0.6994], ["O", 0.6494, 0.3319, 0.6511], ["O", 0.3725, 0.6724, 0.9633], ["O", 0.5446, 0.0761, 0.8255], ["Si", 0.091, 0.9121, 0.6764], ["O", 0.5344, 0.6839, 0.7066], ["O", 0.8636, 0.9071, 0.9029], ["O", 0.1538, 0.3533, 0.9638], ["O", 0.7034, 0.0022, 0.7037], ["O", 0.9539, 0.2454, 0.7095], ["Lu", 0.5212, 0.3485, 0.9313], ["Si", 0.0737, 0.5335, 0.8484], ["Si", 0.7984, 0.1668, 0.692], ["O", 0.8293, 0.4438, 0.7674], ["Lu", 0.6204, 0.4029, 0.7474], ["O", 0.1246, 0.3783, 0.7676], ["Si", 0.7599, 0.3981, 0.8682], ["O", 0.2868, 0.8664, 0.8989], ["O", 0.0736, 0.877, 0.8595], ["Lu", 0.3239, 0.0016, 0.937], ["O", 0.4919, 0.9974, 0.6536], ["Lu", 0.4968, 0.8546, 0.6886], ["O", 0.2087, 0.0502, 0.6951], ["O", 0.3559, 0.1869, 0.9629], ["Lu", 0.8688, 0.1442, 0.8927], ["O", 0.6546, 0.8115, 0.9642], ["O", 0.8223, 0.8146, 0.8268], ["Lu", 0.1147, 0.19, 0.6926], ["Lu", 0.8241, 0.4774, 0.6796], ["Lu", 0.3404, 0.6903, 0.8924], ["O", 0.5027, 0.9894, 0.9646], ["Si", 0.073, 0.3879, 0.9356], ["O", 0.9659, 0.7961, 0.6973], ["Si", 0.359, 0.5529, 0.8319], ["O", 0.9963, 0.0502, 0.7307], ["O", 0.5215, 0.6808, 0.9131], ["O", 0.6878, 0.3666, 0.9636], ["O", 0.9369, 0.5007, 0.8705], ["Lu", 0.7444, 0.7304, 0.6878], ["O", 0.1851, 0.348, 0.6512], ["Si", 0.0309, 0.9674, 0.7571], ["O", 0.9968, 0.5009, 0.6528], ["Si", 0.9841, 0.9046, 0.9247], ["O", 0.5273, 0.2933, 0.7969], ["Si", 0.8287, 0.7239, 0.7983], ["O", 0.9101, 0.3316, 0.9196], ["O", 0.1479, 0.038, 0.9138], ["O", 0.0924, 0.1615, 0.8662], ["O", 0.8066, 0.1598, 0.8014], ["O", 0.6551, 0.8221, 0.6539], ["Si", 0.7117, 0.12, 0.8311], ["O", 0.2971, 0.0804, 0.8207], ["O", 0.8355, 0.1695, 0.6554], ["O", 0.1796, 0.5309, 0.9161], ["O", 0.9464, 0.6738, 0.8049], ["O", 0.9833, 0.9601, 0.9593], ["O", 0.1708, 0.7002, 0.8598], ["O", 0.0375, 0.0697, 0.7855], ["Si", 0.3342, 0.49, 0.6643], ["O", 0.7084, 0.4318, 0.8998], ["Si", 0.3498, 0.0309, 0.7411], ["O", 0.0158, 0.9967, 0.6549], ["Si", 0.6411, 0.0917, 0.9409], ["O", 0.3356, 0.6406, 0.6543], ["O", 0.5072, 0.521, 0.9622], ["Si", 0.5157, 0.6743, 0.949], ["O", 0.7843, 0.1523, 0.9636], ["O", 0.1794, 0.963, 0.7524], ["O", 0.7152, 0.2564, 0.6998], ["O", 0.0169, 0.4895, 0.9637], ["Lu", 0.7025, 0.8078, 0.8668], ["Si", 0.9648, 0.5492, 0.7873], ["O", 0.4405, 0.2017, 0.7299], ["Si", 0.4415, 0.1124, 0.8045], ["O", 0.1201, 0.6263, 0.7701], ["Lu", 0.8851, 0.5292, 0.9337], ["O", 0.3242, 0.5985, 0.8001], ["O", 0.079, 0.2452, 0.9163], ["O", 0.6686, 0.5747, 0.7945], ["O", 0.3509, 0.2956, 0.9], ["O", 0.4297, 0.0336, 0.7728], ["O", 0.3431, 0.1901, 0.6504], ["Lu", 0.9387, 0.1875, 0.7621], ["O", 0.429, 0.4466, 0.8285], ["Si", 0.4178, 0.5516, 0.727], ["Si", 0.2196, 0.5502, 0.7701], ["O", 0.4805, 0.5003, 0.6512], ["O", 0.84, 0.6606, 0.9623], ["O", 0.4655, 0.4724, 0.7499]]}, "definitions": "The barrier for holes is the channel's valence edge less the insulator's, and that for electrons is the insulator's conduction edge less the channel's. By our own rule, the glass's valence edge passes over one filled level for every 20 anions, which in oxides usually puts it 0.2 to 0.7 eV under the highest, and with nitrogen can put it further. Its conduction edge passes over up to as many empty levels that are spread over fewer than ten atoms.", "notes_on_the_results": {"known_limit": "Against 12 measured cases on GaN and SiC, ten of this method's conduction edges were within about 0.8 eV, as often high as low. MgO's was about 3 eV too low, and that of an oxide of Al and Ti 1.5 eV too high. So a change in the barrier for electrons between insulators was no better than predicting none. "}, "run_times": ["r²SCAN and HSE06 on the channel's crystal (8 atoms): 8 s on 16 vCPUs (Intel Xeon).", "melt, quench and vibrations of the glass with PET-MAD, 6 runs (112 atoms): 2,171 to 2,714 s each on 4 vCPUs (AMD EPYC).", "r²SCAN relaxation of the glass in the DFT code, 6 runs (112 atoms): 118 to 541 s each on 16 vCPUs (AMD EPYC, Intel Xeon).", "levels of the glass in the DFT code, once with HSE06 and twice with dielectric-dependent PBE0, 6 runs (112 atoms): 405 to 1,145 s each on 16 vCPUs (AMD EPYC, Intel Xeon).", "melt and quench of the insulator on the channel with PET-MAD, 10 runs (278 atoms): 935 to 1,699 s each on 16 vCPUs (AMD EPYC, Intel Xeon).", "r²SCAN relaxation of the stack in the DFT code, 10 runs (374 atoms): 175 to 424 s each on 16 vCPUs (AMD EPYC, Intel Xeon)."]}